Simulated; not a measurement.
{"formula": "Y2AgIn3", "space_group": "Fmmm", "property": "Bader charges", "method": {"name": "r²SCAN, with Bader's analysis of the density", "program": "our DFT code", "known_error": "In our tests on over 100 crystals, our DFT code's and VASP's mean charges of an element differed by 0.01 e in the median, and by about 0.3 e at most, in perchlorates, where our DFT code's match a calculation with all the electrons."}, "notes": ["A Bader charge is not an oxidation state: in a salt it's usually smaller, and in an alloy it also counts how the atoms share the space.", "Our own script averages the atoms' charges, and gives any maximum of the density on a bond between two like atoms of a non-metal or metalloid to those atoms.", "Electrons between the atoms, as in an electride, count as an atom's unless the density has a maximum there."], "caution": "The crystal's structure or ground state is in some doubt; see the notes after the results.", "values": {"mean_charges_e": {"Y": 1.53, "Ag": -0.88, "In": -0.72}, "mean_basin_volumes_Å3": {"Y": 18.0, "Ag": 25.5, "In": 28.4}}, "structure": {"cell": {"a": 7.223, "b": 9.688, "c": 16.765}, "sites": [["Y", "8f", 0.25, 0.25, 0.25], ["Y", "8g", 0.2463, 0, 0], ["Ag", "8i", 0, 0, 0.167], ["In", "8i", 0, 0, 0.3303], ["In", "16m", 0, 0.2455, 0.0851]], "relaxed_in": "r²SCAN", "starting_structure": "a calculated one from the Alexandria database"}, "ground_state": {"method": "r²SCAN", "program": "our DFT code", "energy_above_hull_meV_per_atom": 32, "magnetic_order": "ferromagnetic", "kind_of_order_is_decided_in_this_method": false}, "notes_on_the_results": {"notes": ["The remaining notes are on the crystal's structure and ground state.", "The crystal lies 32 meV per atom above another structure of this formula, one built by analogy with a form of Y₂AgGa₃, in space group P3m1.", "The magnetic order is undecided, since the lowest states are too close to rank with confidence. DFT often gives a metal weak moments that the real one lacks, so this one's may not be real."]}, "run_times": {"this_property": ["Our DFT code, r²SCAN single point with Bader charges (12 atoms, 384 k-points, spin-polarised): 54 s on 16 vCPUs (Intel Xeon)."]}}